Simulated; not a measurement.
{"formula": "Tm2Ge2O7", "space_group": "P4_12_12", "property": "band gap", "method": {"name": "HSE06, without phonons or spin–orbit coupling", "program": "our DFT code", "known_error": "In our tests on crystals other than halides to which it gave 4 to 6 eV, HSE06 missed 14 measured band gaps by 0.4 eV on average, nearly always too narrow, and 28 edges of absorption by as much, either way."}, "notes": ["Real 4f levels can lie within the gap, and absorb light below it.", "The remaining notes are on the crystal's structure and ground state.", "A real form can lie above another if it is made at high pressure or temperature. DFT can also misrank two forms, as r²SCAN puts rutile above anatase, and hcp Co above bcc.", "Tm is calculated as trivalent, with its 4f electrons held in the core, so their moment and levels are left out. Its PAW file is pslibrary's, regenerated with an added f projector that was set by agreement with VASP.", "Tm's empty 4f level may really lie below the conduction band, and narrow the gap."], "values": {"band_gap_eV": 5.78, "gap_type": "direct", "valence_top_at": "Γ", "conduction_bottom_at": "Γ", "least_direct_gap_eV": 5.78}, "structure": {"cell": {"a": 6.727, "c": 12.25}, "sites": [["Tm", "8b", 0.1271, 0.3555, 0.1144], ["Ge", "8b", 0.1009, 0.1502, 0.632], ["O", "4a", 0.8041, 0.8041, 0], ["O", "8b", 0.0356, 0.0783, 0.8714], ["O", "8b", 0.0651, 0.6623, 0.1793], ["O", "8b", 0.1432, 0.321, 0.2938]], "relaxed_in": "r²SCAN", "starting_structure": "a calculated one from the Materials Project"}, "ground_state": {"method": "r²SCAN", "program": "our DFT code", "energy_above_hull_meV_per_atom": 19, "band_gap_eV": 4.65, "magnetic_order_without_4f_moments": "none"}, "notes_on_the_results": {"notes": ["The remaining notes are on the crystal's structure and ground state.", "The crystal lies 19 meV per atom above another structure of this formula, one built by analogy with a form of Ho₂Ge₂O₇, in space group Fd-3m."]}, "run_times": {"this_property": ["Our DFT code, HSE06 single point with band energies (44 atoms, 8 k-points, bands at 3 k-points): 3.8 min on 16 vCPUs (AMD EPYC)."]}}